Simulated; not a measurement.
{"material": "amorphous Y₀.₆La₀.₄O₁.₅ on InAs", "family": "amorphous insulators on silicon, germanium and other cubic channels", "design": {"channel": "InAs", "host": "Y", "guest": "La", "share": 0.4, "nitrogen": 0}, "what": "one periodic stack of amorphous Y₀.₆La₀.₄O₁.₅ and InAs(001), with two interfaces", "formula": "In48La23Y35As40O99", "method": "A stack is periodic, with two abrupt interfaces on InAs(001), and has no native oxide, interlayer, hydrogen or fixed charge. Both of the channel's faces end in In. The insulator has just enough extra anions to take the electrons of the faces' cut bonds. The insulator was melted and quenched between the faces by the learned potential PET-MAD, with every mass set to 25 u, under restraints that keep the channel whole, its back bonds free of anions, the anions apart and the film unpolarised. Then r²SCAN relaxed it for up to about eight steps at one k-point, with the channel's inner planes held, and lined up the two sides by the potentials at their atoms. The insulator's edges are medians over 6 cells of the glass alone, which PET-MAD quenched and r²SCAN relaxed. They are from PBE0 with 1/ε∞ of exact exchange, in one snapshot of PET-MAD's zero-point and 300 K vibrations. The channel's edges are HSE06's at r²SCAN's lattice, with the valence edge raised as spin–orbit coupling raises r²SCAN's. The code is our DFT code, but for the channel's lattice and spin–orbit shift and the glass's ε∞, which are VASP's.", "check_against_measurements": {"summary": "This method failed its check, against internal photoemission from one group on 12 channels and photoemission from seven groups on silicon. Between channels, a change in the insulator's conduction edge over the channel's valence edge was 0.68 eV off (root mean square), where 0.5 was allowed and predicting no change gives 0.70. A change of insulator was 0.69 eV off for electrons, against 0.64, and 0.87 for holes, against 0.92. Without silica, both were about twice as far off as predicting no change. Against internal photoemission, the conduction edges of insulators other than silica lay 0.5 eV too low on silicon, on average, and 0.5 eV too high on germanium. Barriers for holes were 0.7 eV too high on average, and Al₂O₃'s and HfO₂'s on silicon 0.9 to 2.3 eV too high. Nine of the alloy channels weren't compared, SiGe among them. The channel's gap, which the barrier for electrons subtracts, is unchecked, as are the density, the permittivity and the bonds.", "properties": {}}, "caveats": ["The potential feels no long-range field, and it sets where the ions near the interface end up, and so the interface's dipole. Melting eight pairs again in r²SCAN moved their mean barriers by up to 0.7 eV, and the standard errors leave that out.", "A stack has a gap if r²SCAN gives it over 0.3 eV at its one k-point. The others are averaged in, and the mean is unsound if they are the majority.", "By our own rule, a cell is partly crystallised if its cations' strongest Bragg peak is over half a perfect crystal's. Glassy ones have 0.15 to 0.4 of it, and some lie between.", "The hybrid's gaps of these glasses can miss those of real films by about 2 eV either way. Silica's is 9.9 eV against a measured 8.9 (Afanas'ev and Stesmans, 2000)."], "this_stack": {"electron_barrier_ev": 3.125, "hole_barrier_ev": 1.972, "r2scan_gap_at_one_k_point_ev": 1.35}, "mean_of_all_stacks": {"electron_barrier_ev": 3.129, "hole_barrier_ev": 1.969, "percent_with_a_gap": 100.0}, "partly_crystallised": false, "strongest_bragg_peak_of_the_cations": 0.317, "mean_atom_of_the_channel_faces": {"bonds_to_insulator_anions": 2.188, "bonds_to_insulator_cations": 0.062, "bonds_along_the_face": 0.0, "share_with_under_four_bonds": 0.0}, "largest_force_left_ev_angstrom": 0.031, "quench_ps": 13.8, "structure_from_learned_potential": {"lattice_angstrom": [[12.219, 0.0, 0.0], [0.0, 12.219, 0.0], [0.0, 0.0, 34.62]], "sites_fractional": [["In", 0.0005, 0.9963, 0.4369], ["In", 0.2373, 0.2358, 0.4463], ["In", 0.0209, 0.5182, 0.434], ["In", 0.2367, 0.7212, 0.4524], ["In", 0.5044, 0.005, 0.4374], ["In", 0.7171, 0.2311, 0.4317], ["In", 0.4843, 0.4694, 0.4408], ["In", 0.7766, 0.8005, 0.4454], ["As", 0.1271, 0.3677, 0.3966], ["As", 0.3655, 0.1238, 0.398], ["As", 0.1311, 0.8596, 0.4011], ["As", 0.3772, 0.6258, 0.4031], ["As", 0.6198, 0.3792, 0.3915], ["As", 0.8746, 0.1281, 0.3949], ["As", 0.631, 0.8779, 0.396], ["As", 0.8736, 0.6417, 0.401], ["In", 0.9998, 0.2513, 0.3512], ["In", 0.2457, 0.9941, 0.354], ["In", 0.0016, 0.7516, 0.3527], ["In", 0.2532, 0.502, 0.3541], ["In", 0.4923, 0.2447, 0.3517], ["In", 0.7513, 0.0015, 0.3511], ["In", 0.5006, 0.7496, 0.3541], ["In", 0.7565, 0.5086, 0.3528], ["As", 0.125, 0.125, 0.3088], ["As", 0.375, 0.375, 0.3088], ["As", 0.125, 0.625, 0.3088], ["As", 0.375, 0.875, 0.3088], ["As", 0.625, 0.125, 0.3088], ["As", 0.875, 0.375, 0.3088], ["As", 0.625, 0.625, 0.3088], ["As", 0.875, 0.875, 0.3088], ["In", 0.0, 0.0, 0.2647], ["In", 0.25, 0.25, 0.2647], ["In", 0.0, 0.5, 0.2647], ["In", 0.25, 0.75, 0.2647], ["In", 0.5, 0.0, 0.2647], ["In", 0.75, 0.25, 0.2647], ["In", 0.5, 0.5, 0.2647], ["In", 0.75, 0.75, 0.2647], ["As", 0.125, 0.375, 0.2206], ["As", 0.375, 0.125, 0.2206], ["As", 0.125, 0.875, 0.2206], ["As", 0.375, 0.625, 0.2206], ["As", 0.625, 0.375, 0.2206], ["As", 0.875, 0.125, 0.2206], ["As", 0.625, 0.875, 0.2206], ["As", 0.875, 0.625, 0.2206], ["In", 0.0, 0.25, 0.1765], ["In", 0.25, 0.0, 0.1765], ["In", 0.0, 0.75, 0.1765], ["In", 0.25, 0.5, 0.1765], ["In", 0.5, 0.25, 0.1765], ["In", 0.75, 0.0, 0.1765], ["In", 0.5, 0.75, 0.1765], ["In", 0.75, 0.5, 0.1765], ["As", 0.125, 0.125, 0.1324], ["As", 0.375, 0.375, 0.1324], ["As", 0.125, 0.625, 0.1324], ["As", 0.375, 0.875, 0.1324], ["As", 0.625, 0.125, 0.1324], ["As", 0.875, 0.375, 0.1324], ["As", 0.625, 0.625, 0.1324], ["As", 0.875, 0.875, 0.1324], ["In", 0.0021, 0.9953, 0.0878], ["In", 0.2428, 0.2578, 0.0894], ["In", 0.9902, 0.5078, 0.0859], ["In", 0.2506, 0.7504, 0.0877], ["In", 0.5034, 0.9979, 0.0889], ["In", 0.7478, 0.2534, 0.0895], ["In", 0.495, 0.5067, 0.0889], ["In", 0.7583, 0.7442, 0.0869], ["As", 0.1182, 0.3786, 0.0418], ["As", 0.3766, 0.1328, 0.0498], ["As", 0.1171, 0.8591, 0.0426], ["As", 0.3818, 0.6348, 0.0414], ["As", 0.6268, 0.3851, 0.0459], ["As", 0.8818, 0.1364, 0.0454], ["As", 0.6326, 0.8761, 0.043], ["As", 0.8881, 0.6402, 0.0362], ["In", 0.027, 0.228, 0.9976], ["In", 0.2419, 0.0073, 0.0123], ["In", 0.0364, 0.7554, 0.9766], ["In", 0.2508, 0.5042, 0.0015], ["In", 0.4768, 0.2803, 0.0085], ["In", 0.788, 0.985, 0.0059], ["In", 0.5244, 0.7433, 0.9961], ["In", 0.7308, 0.5286, 0.0025], ["O", 0.2117, 0.0686, 0.7891], ["Y", 0.6956, 0.4091, 0.8359], ["O", 0.2189, 0.8647, 0.8497], ["La", 0.0704, 0.7368, 0.6759], ["Y", 0.2592, 0.0702, 0.8549], ["O", 0.3902, 0.6073, 0.5174], ["O", 0.3689, 0.353, 0.4611], ["La", 0.2953, 0.3591, 0.8119], ["Y", 0.5095, 0.0316, 0.5715], ["O", 0.2201, 0.1997, 0.6971], ["O", 0.408, 0.4866, 0.9013], ["La", 0.0128, 0.6148, 0.5287], ["Y", 0.8334, 0.4675, 0.7492], ["O", 0.9552, 0.4353, 0.8882], ["La", 0.8182, 0.9726, 0.7402], ["O", 0.47, 0.1962, 0.6997], ["O", 0.3729, 0.7659, 0.6647], ["O", 0.3405, 0.8384, 0.7805], ["O", 0.1825, 0.551, 0.5546], ["O", 0.8381, 0.9549, 0.5627], ["O", 0.9999, 0.6041, 0.6308], ["O", 0.3795, 0.9819, 0.7027], ["Y", 0.038, 0.9199, 0.5693], ["Y", 0.5383, 0.2999, 0.7486], ["La", 0.7293, 0.736, 0.6866], ["O", 0.3179, 0.2341, 0.8622], ["O", 0.6339, 0.6331, 0.9677], ["La", 0.5033, 0.5032, 0.5647], ["Y", 0.2675, 0.197, 0.5559], ["La", 0.3742, 0.5708, 0.6728], ["O", 0.957, 0.3347, 0.7331], ["Y", 0.2327, 0.5531, 0.9061], ["O", 0.9336, 0.1538, 0.5289], ["O", 0.5998, 0.8601, 0.7133], ["O", 0.9847, 0.5608, 0.7688], ["La", 0.2965, 0.9199, 0.6349], ["O", 0.7883, 0.2799, 0.4831], ["O", 0.958, 0.0973, 0.7286], ["O", 0.9446, 0.4663, 0.4854], ["Y", 0.4998, 0.2531, 0.503], ["O", 0.5929, 0.6881, 0.563], ["O", 0.3687, 0.1266, 0.6069], ["O", 0.7548, 0.3709, 0.6438], ["O", 0.3637, 0.3836, 0.9821], ["O", 0.4975, 0.8052, 0.9405], ["Y", 0.0689, 0.2899, 0.8937], ["O", 0.5664, 0.4336, 0.4925], ["O", 0.3937, 0.1078, 0.5194], ["La", 0.0474, 0.7728, 0.8724], ["O", 0.831, 0.6006, 0.5504], ["La", 0.7445, 0.2534, 0.9393], ["Y", 0.3718, 0.2638, 0.6492], ["O", 0.6102, 0.1801, 0.5454], ["O", 0.3919, 0.8606, 0.5547], ["Y", 0.3223, 0.1189, 0.7387], ["Y", 0.1316, 0.3594, 0.7027], ["O", 0.9224, 0.9338, 0.8924], ["La", 0.0747, 0.0754, 0.6786], ["Y", 0.2733, 0.4578, 0.5066], ["O", 0.171, 0.617, 0.9626], ["Y", 0.1722, 0.896, 0.7872], ["O", 0.9225, 0.7061, 0.931], ["O", 0.0167, 0.2672, 0.659], ["O", 0.8346, 0.0811, 0.7979], ["Y", 0.529, 0.7516, 0.6173], ["La", 0.7529, 0.4681, 0.5062], ["O", 0.9545, 0.2076, 0.9421], ["O", 0.1316, 0.1015, 0.9808], ["O", 0.7078, 0.3351, 0.7252], ["O", 0.9168, 0.9094, 0.975], ["O", 0.6975, 0.5592, 0.7853], ["O", 0.2692, 0.406, 0.6605], ["Y", 0.8424, 0.9397, 0.8355], ["Y", 0.2086, 0.5938, 0.7546], ["O", 0.1778, 0.2979, 0.5026], ["O", 0.3427, 0.6999, 0.8935], ["O", 0.6256, 0.09, 0.6171], ["La", 0.5114, 0.0118, 0.9466], ["O", 0.1167, 0.7518, 0.7527], ["O", 0.0883, 0.3279, 0.8306], ["La", 0.7615, 0.0676, 0.5152], ["O", 0.2017, 0.3793, 0.9175], ["Y", 0.8465, 0.5479, 0.9123], ["Y", 0.6318, 0.4559, 0.6778], ["Y", 0.5275, 0.7832, 0.5125], ["O", 0.1755, 0.2856, 0.5975], ["O", 0.4883, 0.9238, 0.6249], ["O", 0.6235, 0.9226, 0.5361], ["La", 0.8407, 0.2426, 0.6843], ["La", 0.3845, 0.3108, 0.918], ["Y", 0.2824, 0.7071, 0.5601], ["O", 0.9025, 0.657, 0.84], ["O", 0.426, 0.8897, 0.4717], ["O", 0.7274, 0.8114, 0.6229], ["O", 0.7573, 0.0513, 0.6847], ["La", 0.5275, 0.6313, 0.9038], ["O", 0.8536, 0.3774, 0.8069], ["O", 0.7839, 0.4346, 0.9559], ["O", 0.6976, 0.2933, 0.8835], ["Y", 0.795, 0.0048, 0.6207], ["O", 0.4995, 0.4526, 0.7223], ["La", 0.9677, 0.2218, 0.7867], ["Y", 0.5057, 0.5571, 0.7781], ["Y", 0.662, 0.2676, 0.6002], ["Y", 0.7161, 0.6957, 0.8287], ["O", 0.1665, 0.8094, 0.5991], ["La", 0.9915, 0.2202, 0.5895], ["O", 0.1969, 0.4134, 0.7571], ["O", 0.7872, 0.8254, 0.789], ["O", 0.7094, 0.0036, 0.9513], ["O", 0.1066, 0.1171, 0.4585], ["O", 0.3918, 0.6214, 0.6032], ["O", 0.9725, 0.4135, 0.5808], ["Y", 0.4235, 0.8184, 0.724], ["O", 0.3302, 0.5612, 0.8054], ["O", 0.0021, 0.8699, 0.8136], ["Y", 0.9462, 0.7336, 0.774], ["O", 0.1112, 0.1091, 0.8857], ["O", 0.2068, 0.7913, 0.5059], ["O", 0.5346, 0.2088, 0.9562], ["O", 0.1249, 0.8571, 0.9339], ["O", 0.8217, 0.1831, 0.613], ["Y", 0.0002, 0.4949, 0.8296], ["O", 0.9025, 0.8027, 0.7137], ["O", 0.6869, 0.422, 0.5659], ["O", 0.7805, 0.5567, 0.6956], ["O", 0.3917, 0.2355, 0.7763], ["O", 0.9861, 0.016, 0.6222], ["O", 0.5381, 0.3964, 0.8047], ["O", 0.1532, 0.9079, 0.6807], ["O", 0.1335, 0.6039, 0.8568], ["O", 0.379, 0.0009, 0.8975], ["O", 0.1732, 0.0343, 0.5513], ["Y", 0.0315, 0.0239, 0.9338], ["La", 0.557, 0.0305, 0.6759], ["O", 0.3856, 0.6435, 0.7357], ["Y", 0.2927, 0.9516, 0.5111], ["O", 0.5259, 0.6817, 0.8311], ["O", 0.7258, 0.8338, 0.8711], ["O", 0.7, 0.5575, 0.8749], ["O", 0.5796, 0.6243, 0.6598], ["Y", 0.7998, 0.853, 0.9271], ["La", 0.9873, 0.2634, 0.4827], ["La", 0.8412, 0.5163, 0.6106], ["O", 0.3846, 0.3518, 0.5441], ["O", 0.1759, 0.5835, 0.6923], ["O", 0.6996, 0.734, 0.4925], ["O", 0.8605, 0.9382, 0.4668], ["La", 0.1362, 0.467, 0.6123], ["O", 0.357, 0.9397, 0.9764], ["O", 0.1487, 0.5791, 0.4695], ["Y", 0.7703, 0.782, 0.5538], ["Y", 0.306, 0.8539, 0.9227], ["Y", 0.3502, 0.7272, 0.8303], ["O", 0.9571, 0.7813, 0.5421], ["O", 0.5183, 0.3651, 0.6309], ["O", 0.6014, 0.1327, 0.462]]}, "structure_after_r2scan": {"lattice_angstrom": [[12.219, 0.0, 0.0], [0.0, 12.219, 0.0], [0.0, 0.0, 34.62]], "sites_fractional": [["In", 0.9981, 0.9942, 0.4364], ["In", 0.2357, 0.2337, 0.4457], ["In", 0.0209, 0.5152, 0.4347], ["In", 0.241, 0.7129, 0.4539], ["In", 0.5035, 0.9997, 0.4388], ["In", 0.7169, 0.2265, 0.4325], ["In", 0.4831, 0.4659, 0.4425], ["In", 0.7769, 0.7955, 0.4463], ["As", 0.1264, 0.3665, 0.396], ["As", 0.3662, 0.1201, 0.3986], ["As", 0.1324, 0.8566, 0.4022], ["As", 0.3784, 0.6221, 0.4033], ["As", 0.6196, 0.3769, 0.3926], ["As", 0.8716, 0.1239, 0.394], ["As", 0.6307, 0.8742, 0.3967], ["As", 0.8746, 0.6396, 0.4008], ["In", 0.9979, 0.2495, 0.3518], ["In", 0.2441, 0.9921, 0.355], ["In", 0.0023, 0.7521, 0.3534], ["In", 0.2526, 0.5011, 0.3547], ["In", 0.4918, 0.2436, 0.3528], ["In", 0.748, 0.9981, 0.3514], ["In", 0.4997, 0.7484, 0.3549], ["In", 0.7552, 0.5063, 0.3537], ["As", 0.125, 0.125, 0.3088], ["As", 0.375, 0.375, 0.3088], ["As", 0.125, 0.625, 0.3088], ["As", 0.375, 0.875, 0.3088], ["As", 0.625, 0.125, 0.3088], ["As", 0.875, 0.375, 0.3088], ["As", 0.625, 0.625, 0.3088], ["As", 0.875, 0.875, 0.3088], ["In", 0.0, 0.0, 0.2647], ["In", 0.25, 0.25, 0.2647], ["In", 0.0, 0.5, 0.2647], ["In", 0.25, 0.75, 0.2647], ["In", 0.5, 0.0, 0.2647], ["In", 0.75, 0.25, 0.2647], ["In", 0.5, 0.5, 0.2647], ["In", 0.75, 0.75, 0.2647], ["As", 0.125, 0.375, 0.2206], ["As", 0.375, 0.125, 0.2206], ["As", 0.125, 0.875, 0.2206], ["As", 0.375, 0.625, 0.2206], ["As", 0.625, 0.375, 0.2206], ["As", 0.875, 0.125, 0.2206], ["As", 0.625, 0.875, 0.2206], ["As", 0.875, 0.625, 0.2206], ["In", 0.0, 0.25, 0.1765], ["In", 0.25, 0.0, 0.1765], ["In", 0.0, 0.75, 0.1765], ["In", 0.25, 0.5, 0.1765], ["In", 0.5, 0.25, 0.1765], ["In", 0.75, 0.0, 0.1765], ["In", 0.5, 0.75, 0.1765], ["In", 0.75, 0.5, 0.1765], ["As", 0.125, 0.125, 0.1324], ["As", 0.375, 0.375, 0.1324], ["As", 0.125, 0.625, 0.1324], ["As", 0.375, 0.875, 0.1324], ["As", 0.625, 0.125, 0.1324], ["As", 0.875, 0.375, 0.1324], ["As", 0.625, 0.625, 0.1324], ["As", 0.875, 0.875, 0.1324], ["In", 0.0028, 0.9942, 0.0873], ["In", 0.2432, 0.2568, 0.0891], ["In", 0.9915, 0.5054, 0.0857], ["In", 0.2523, 0.749, 0.087], ["In", 0.5029, 0.9976, 0.0889], ["In", 0.7487, 0.2528, 0.0889], ["In", 0.4969, 0.5048, 0.0881], ["In", 0.7583, 0.7434, 0.0867], ["As", 0.1159, 0.373, 0.0415], ["As", 0.3757, 0.1308, 0.0497], ["As", 0.1162, 0.8565, 0.0425], ["As", 0.3825, 0.6314, 0.0405], ["As", 0.6301, 0.3853, 0.045], ["As", 0.8807, 0.1331, 0.0449], ["As", 0.6313, 0.8743, 0.0437], ["As", 0.89, 0.6391, 0.0369], ["In", 0.0259, 0.221, 0.9964], ["In", 0.2421, 0.0044, 0.0118], ["In", 0.0359, 0.7461, 0.9773], ["In", 0.25, 0.4975, 0.0017], ["In", 0.4801, 0.2763, 0.0088], ["In", 0.7867, 0.9803, 0.0055], ["In", 0.5262, 0.7421, 0.9959], ["In", 0.7351, 0.5287, 0.0006], ["O", 0.2089, 0.0517, 0.7894], ["Y", 0.686, 0.3957, 0.8365], ["O", 0.2154, 0.8533, 0.8505], ["La", 0.0681, 0.7228, 0.6774], ["Y", 0.254, 0.0598, 0.8546], ["O", 0.3872, 0.6018, 0.515], ["O", 0.3693, 0.3478, 0.4607], ["La", 0.2965, 0.3476, 0.8119], ["Y", 0.5089, 0.0212, 0.5719], ["O", 0.217, 0.1872, 0.6989], ["O", 0.4042, 0.4762, 0.9012], ["La", 0.0115, 0.6087, 0.5302], ["Y", 0.8265, 0.454, 0.7506], ["O", 0.9524, 0.4171, 0.8887], ["La", 0.8167, 0.959, 0.7414], ["O", 0.4666, 0.182, 0.7007], ["O", 0.3701, 0.7533, 0.6641], ["O", 0.3315, 0.8179, 0.78], ["O", 0.1826, 0.5418, 0.5544], ["O", 0.8364, 0.9463, 0.5634], ["O", 0.0, 0.593, 0.631], ["O", 0.3768, 0.9683, 0.7029], ["Y", 0.0363, 0.9132, 0.5687], ["Y", 0.5338, 0.2863, 0.7489], ["La", 0.7263, 0.7232, 0.6861], ["O", 0.3007, 0.227, 0.8651], ["O", 0.6422, 0.6399, 0.9673], ["La", 0.5028, 0.4927, 0.5655], ["Y", 0.2683, 0.1889, 0.5557], ["La", 0.373, 0.5554, 0.6724], ["O", 0.9531, 0.3242, 0.7344], ["Y", 0.23, 0.5434, 0.9069], ["O", 0.9331, 0.1448, 0.5295], ["O", 0.5939, 0.8441, 0.7124], ["O", 0.9725, 0.5477, 0.7711], ["La", 0.2941, 0.9091, 0.6349], ["O", 0.7875, 0.2754, 0.4835], ["O", 0.9553, 0.0845, 0.7304], ["O", 0.9432, 0.4635, 0.4852], ["Y", 0.5004, 0.2451, 0.5036], ["O", 0.5898, 0.6782, 0.5625], ["O", 0.3668, 0.1156, 0.6069], ["O", 0.7529, 0.3593, 0.645], ["O", 0.3649, 0.3789, 0.9835], ["O", 0.4927, 0.7992, 0.9405], ["Y", 0.0722, 0.276, 0.8935], ["O", 0.5655, 0.4287, 0.4937], ["O", 0.3946, 0.099, 0.5188], ["La", 0.0437, 0.7594, 0.874], ["O", 0.829, 0.5939, 0.5517], ["La", 0.7451, 0.2498, 0.9388], ["Y", 0.3699, 0.2506, 0.6502], ["O", 0.609, 0.1708, 0.5459], ["O", 0.3922, 0.8509, 0.5546], ["Y", 0.3196, 0.1033, 0.7396], ["Y", 0.1291, 0.3482, 0.7041], ["O", 0.9169, 0.9172, 0.8939], ["La", 0.073, 0.0633, 0.6801], ["Y", 0.2727, 0.4514, 0.5067], ["O", 0.1701, 0.6097, 0.9634], ["Y", 0.1661, 0.8802, 0.7884], ["O", 0.9219, 0.6937, 0.9329], ["O", 0.0163, 0.2576, 0.6604], ["O", 0.8306, 0.0627, 0.7996], ["Y", 0.5259, 0.74, 0.6175], ["La", 0.7516, 0.4628, 0.5079], ["O", 0.9504, 0.1967, 0.9419], ["O", 0.1298, 0.0952, 0.9799], ["O", 0.7032, 0.3218, 0.7263], ["O", 0.9133, 0.8993, 0.9761], ["O", 0.6908, 0.5459, 0.7862], ["O", 0.2668, 0.3916, 0.661], ["Y", 0.8362, 0.9229, 0.8375], ["Y", 0.211, 0.5836, 0.7552], ["O", 0.1798, 0.2902, 0.5024], ["O", 0.3385, 0.69, 0.8948], ["O", 0.6244, 0.0785, 0.6174], ["La", 0.5107, 0.0055, 0.9441], ["O", 0.1108, 0.7356, 0.7535], ["O", 0.0834, 0.3124, 0.8306], ["La", 0.7607, 0.0602, 0.5163], ["O", 0.1966, 0.3718, 0.921], ["Y", 0.8476, 0.5407, 0.9085], ["Y", 0.6293, 0.4425, 0.6787], ["Y", 0.5267, 0.7731, 0.5123], ["O", 0.1736, 0.2754, 0.5967], ["O", 0.4865, 0.9121, 0.6247], ["O", 0.6227, 0.9135, 0.5357], ["La", 0.8387, 0.2303, 0.6855], ["La", 0.3786, 0.3023, 0.9195], ["Y", 0.2809, 0.6981, 0.5599], ["O", 0.8943, 0.6351, 0.8465], ["O", 0.4253, 0.8815, 0.4717], ["O", 0.7252, 0.8005, 0.6228], ["O", 0.7549, 0.0379, 0.6856], ["La", 0.5246, 0.6226, 0.9044], ["O", 0.8452, 0.3642, 0.8082], ["O", 0.7813, 0.4314, 0.9545], ["O", 0.6887, 0.2786, 0.8831], ["Y", 0.7941, 0.9943, 0.6217], ["O", 0.4951, 0.4386, 0.7224], ["La", 0.9582, 0.2095, 0.788], ["Y", 0.5016, 0.545, 0.7783], ["Y", 0.6603, 0.2566, 0.6014], ["Y", 0.7101, 0.6805, 0.8299], ["O", 0.1659, 0.8029, 0.5967], ["La", 0.9907, 0.2081, 0.5913], ["O", 0.196, 0.4039, 0.7583], ["O", 0.783, 0.8091, 0.7909], ["O", 0.7071, 0.9916, 0.9511], ["O", 0.0999, 0.1203, 0.4552], ["O", 0.3882, 0.6096, 0.6026], ["O", 0.9699, 0.4026, 0.5807], ["Y", 0.4181, 0.8048, 0.7235], ["O", 0.3289, 0.5503, 0.8059], ["O", 0.9962, 0.8519, 0.8148], ["Y", 0.9403, 0.7194, 0.7741], ["O", 0.106, 0.093, 0.8861], ["O", 0.2062, 0.7844, 0.5061], ["O", 0.5348, 0.2019, 0.9568], ["O", 0.1223, 0.8474, 0.935], ["O", 0.8192, 0.1718, 0.6143], ["Y", 0.9974, 0.4784, 0.8302], ["O", 0.8988, 0.7893, 0.7147], ["O", 0.6849, 0.4119, 0.5671], ["O", 0.7754, 0.5449, 0.6968], ["O", 0.3906, 0.2168, 0.7783], ["O", 0.986, 0.0071, 0.6223], ["O", 0.5287, 0.3843, 0.8046], ["O", 0.1509, 0.895, 0.6814], ["O", 0.13, 0.59, 0.8573], ["O", 0.3774, 0.9916, 0.8956], ["O", 0.1728, 0.0271, 0.5505], ["Y", 0.0252, 0.0115, 0.9343], ["La", 0.5551, 0.0169, 0.6762], ["O", 0.3849, 0.6293, 0.7351], ["Y", 0.2936, 0.9427, 0.5122], ["O", 0.5216, 0.6704, 0.8324], ["O", 0.7209, 0.8158, 0.8734], ["O", 0.6904, 0.5424, 0.8755], ["O", 0.5785, 0.609, 0.6581], ["Y", 0.7944, 0.8354, 0.9293], ["La", 0.9872, 0.2607, 0.4853], ["La", 0.8399, 0.5051, 0.6117], ["O", 0.3846, 0.3426, 0.5438], ["O", 0.1735, 0.5689, 0.6932], ["O", 0.6987, 0.7251, 0.4922], ["O", 0.8594, 0.9346, 0.4665], ["La", 0.1355, 0.4561, 0.6125], ["O", 0.3553, 0.9386, 0.9751], ["O", 0.1509, 0.5714, 0.4693], ["Y", 0.7673, 0.7739, 0.5544], ["Y", 0.3033, 0.8468, 0.9226], ["Y", 0.3464, 0.7148, 0.8315], ["O", 0.9545, 0.7755, 0.5411], ["O", 0.5154, 0.353, 0.6318], ["O", 0.6017, 0.1274, 0.4622]]}, "definitions": "The barrier for holes is the channel's valence edge less the insulator's, and that for electrons is the insulator's conduction edge less the channel's. By our own rule, the glass's valence edge passes over one filled level for every 20 anions, which in oxides usually puts it 0.2 to 0.7 eV under the highest, and with nitrogen can put it further. Its conduction edge passes over up to as many empty levels that are spread over fewer than ten atoms.", "run_times": ["r²SCAN and HSE06 on the channel's crystal in our DFT code (8 atoms): 52 s on 16 vCPUs (AMD EPYC).", "melt, quench and vibrations of the glass with PET-MAD, 6 runs (95 atoms): 1,734 to 2,114 s each on 4 vCPUs (AMD EPYC).", "r²SCAN relaxation of the glass in our DFT code, 6 runs (95 atoms): 116 to 530 s each on 16 vCPUs (AMD EPYC, Intel Xeon).", "levels of the glass in our DFT code, once with HSE06 and twice with dielectric-dependent PBE0, 6 runs (95 atoms): 254 to 1,457 s each on 16 vCPUs (AMD EPYC, Intel Xeon).", "melt and quench of the insulator on the channel with PET-MAD, 10 runs (245 atoms): 675 to 1,575 s each on 16 vCPUs (AMD EPYC, Intel Xeon).", "r²SCAN relaxation of the stack in our DFT code, 10 runs (245 atoms): 369 to 1,183 s each on 16 vCPUs (AMD EPYC, Intel Xeon)."]}